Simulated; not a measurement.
{"formula": "CrFe2Rh9", "space_group": "P4/mmm", "property": "magnetic ground state among collinear orders", "method": {"name": "r²SCAN", "program": "dft", "known_error": "On metals of V to Ni other than oxides and halides in our tests, it told rightly whether a magnet has a net moment or is an antiferromagnet in 82 of 96, made strong magnets' net moments 14% too large on average, and gave moments to 13 of 22 that have no magnetic order. Its competing phases and elements may have used any of our builds. Put on one zero, their energies agreed within 0.13 meV per atom in nine of ten, but about one magnetic run in fifty ended in another state."}, "notes": ["The moments are spins alone, and a site's is that within a sphere whose radius is about 0.4 of its atom's shortest bond.", "A label such as Rh1 counts that element's sites, in the structure's order.", "Moments that are too large can reverse the polarisation's sign, as they do in iron.", "r²SCAN puts the magnetic metals Cr, Fe and Co too low in energy beside many of their compounds, so one that has been made can seem unstable, most of all where that element is among its competing phases.", "In our tests r²SCAN made most magnetic metals' net moments too large, a few by over half. A weak moment can be several times too large, and even a large one may not be real."], "caution": "Some of these results are doubtful; see the notes after them.", "structure": {"cell": {"a": 3.775, "c": 11.367}, "sites": [["Cr", "1a", 0, 0, 0], ["Fe", "2g", 0, 0, 0.3355], ["Rh", "1c", 0.5, 0.5, 0], ["Rh", "2e", 0, 0.5, 0.5], ["Rh", "2h", 0.5, 0.5, 0.3325], ["Rh", "4i", 0, 0.5, 0.1657]], "relaxed_in": "r²SCAN", "starting_structure": "a calculated one from the Alexandria database"}, "values": {"magnetic_order": "ferrimagnetic", "kind_of_order_is_decided_in_this_method": true, "net_moment_μB_per_formula_unit": 6.67, "magnetisation_T": 0.48, "site_moments_μB": {"Cr": -2.59, "Fe": 3.36, "Rh1": 0.23, "Rh2": 0.41, "Rh3": 0.37, "Rh4": 0.32}, "spin_polarisation_at_fermi_level_percent": -22, "list_of_orders": [{"order": "the ground state's order (spins opposed in none of the Fe–Fe pairs at 3.75 Å, none of the Cr–Cr pairs at 3.78 Å and all of the Cr–Fe pairs at 3.78 Å)", "energy_meV_per_magnetic_atom": -71}, {"order": "spins opposed in all of the Fe–Fe pairs at 3.75 Å, none of the Cr–Cr pairs at 3.78 Å and all of the Cr–Fe pairs at 3.78 Å", "energy_meV_per_magnetic_atom": -55}, {"order": "spins opposed in all of the Fe–Fe pairs at 3.75 Å, none of the Cr–Cr pairs at 3.78 Å and half of the Cr–Fe pairs at 3.78 Å", "energy_meV_per_magnetic_atom": -28}, {"order": "parallel spins", "energy_meV_per_magnetic_atom": 0}]}, "ground_state": {"method": "r²SCAN", "program": "dft", "energy_above_hull_meV_per_atom": 9}, "notes_on_the_results": {"notes": ["By their coarse meshes of k-points, the list's energies can be several meV off.", "The polarisation is averaged over about 0.1 eV, and is negative since it favours the minority spin.", "Spins are parallel out to 3.78 Å, and opposed in all of the Cr–Fe pairs at 3.81 Å and in none of the Fe–Fe pairs at 5.31 Å.", "This is the lowest state found from 15 collinear starts. The list's distances and energies, per Cr or Fe atom, are from rougher runs with fewer k-points, on the structure relaxed from parallel spins. With the two compared states relaxed and with the full k-points, this state lies 76 meV per Cr or Fe atom below parallel spins. The list leaves out further states, from −12.8 up."]}}